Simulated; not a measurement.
{"formula": "Na2Rh2GeS6", "space_group": "C2/m", "property": "electric field gradients and quadrupole couplings", "method": {"name": "r²SCAN", "program": "dft", "known_error": "In our tests on 74 crystals, 83 quadrupole couplings of various elements lay typically 10% from the measured ones, and within 25% four times in five, though small ones can be far off."}, "notes": ["The gradients are for atoms at rest. Vzz is the tensor's principal value of largest size. A coupling is the size of eQVzz/h, for the isotope's tabulated quadrupole moment Q (Stone, IAEA, INDC(NDS)-0833, 2021). A site's number counts its element's sites in the structure's order.", "The remaining notes are on the crystal's structure and ground state.", "The gap in r²SCAN is typically 20 to 30% too narrow, by our tests."], "values": {"sites": {"Na": {"Vzz_1e21_V_per_m2": -0.36, "asymmetry": 0.24, "Vzz_axis": "at 42° to its shortest bond (to S)", "isotope": "23Na", "quadrupole_coupling_size_MHz": 0.916, "highest_NQR_line_MHz": 0.462}, "Rh": {"Vzz_1e21_V_per_m2": 2.48, "asymmetry": 0.39}, "Ge": {"Vzz_1e21_V_per_m2": 4.64, "asymmetry": 0.68, "isotope": "73Ge", "quadrupole_coupling_size_MHz": 22.0, "highest_NQR_line_MHz": 3.52}, "S1": {"Vzz_1e21_V_per_m2": -4.89, "asymmetry": 0.73, "isotope": "33S", "quadrupole_coupling_size_MHz": 8.21, "highest_NQR_line_MHz": 4.46}, "S2": {"Vzz_1e21_V_per_m2": -4.87, "asymmetry": 0.26, "isotope": "33S", "quadrupole_coupling_size_MHz": 8.17, "highest_NQR_line_MHz": 4.13}}}, "structure": {"cell": {"a": 6.101, "b": 10.642, "c": 6.874, "beta": 107.31}, "sites": [["Na", "4g", 0, 0.1659, 0], ["Rh", "4h", 0, 0.3326, 0.5], ["Ge", "2c", 0, 0, 0.5], ["S", "4i", 0.2722, 0, 0.3091], ["S", "8j", 0.233, 0.1702, 0.6912]], "relaxed_in": "r²SCAN", "starting_structure": "a calculated one from the Alexandria database"}, "ground_state": {"method": "r²SCAN", "program": "dft", "energy_above_hull_meV_per_atom": 0, "magnetic_order": "none"}, "run_times": {"this_property": ["r²SCAN single point with electric field gradients (11 atoms, 180 k-points): 14 s on 4 vCPUs (Intel Xeon)."]}}